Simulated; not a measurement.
{"formula": "TlEuW2O8", "space_group": "C2/c", "property": "magnetic ordering temperature, exchange couplings and magnons", "method": {"name": "r²SCAN+U (U = 5.4 eV on Eu) linear response, with a classical Monte Carlo", "program": "The DFT code and UppASD 6.0.2", "known_error": "Our tests had too few crystals with such spins to give its error."}, "notes": ["These values belong to the calculated collinear order, which may well not be the real one, and another order would have others.", "The spins are turned slightly, with all the electrons free to relax, and the energy is mapped on E = −Σ J e·e over pairs of unit vectors, so a positive J favours parallel spins.", "The response is on a k-mesh of 60 points, with 252 empty bands and a smearing of 0.05 eV.", "The Curie–Weiss temperature is much rougher than an ordering temperature, and can have the wrong sign where couplings compete.", "With the same couplings, quantum spins S would have mean-field and Curie–Weiss temperatures (S + 1)/S times as large as these classical ones.", "The model leaves out the spins' dipolar energy, which matters where they order at a few kelvin.", "With a U the couplings and magnons may still be too strong. Classical spins order too low, which can hide that in the temperature.", "The values leave out spin–orbit coupling.", "The remaining notes are on the crystal's structure and ground state.", "r²SCAN puts Eu's filled 4f levels too high, which narrows the gap of a compound of divalent Eu or closes it, and its volume can be 5% too small. It also binds trivalent Eu too weakly, by about 0.6 eV for each Eu atom beyond its usual error, in our test against measurement.", "Beside the open 4f shell of trivalent Ce, Eu or Yb, the gap in r²SCAN usually opens at the 4f levels, and was 4 to 8 times too narrow in our tests on five oxides.", "r²SCAN can choose the wrong magnetic order, or give one to a crystal that really has none."], "caution": "Some of these results are doubtful; see the notes after them.", "structure": {"cell": {"a": 10.745, "b": 10.61, "c": 7.593, "beta": 130.56}, "sites": [["Tl", "4e", 0, 0.2062, 0.25], ["Eu", "4e", 0, 0.7721, 0.25], ["W", "8f", 0.1948, 0.4992, 0.7329], ["O", "8f", 0.0253, 0.3941, 0.9744], ["O", "8f", 0.1299, 0.0785, 0.6916], ["O", "8f", 0.1888, 0.4288, 0.4401], ["O", "8f", 0.2299, 0.1564, 0.1331]], "relaxed_in": "r²SCAN", "starting_structure": "a calculated one from the Materials Project"}, "values": {"curie_temperature_K": null}, "ground_state": {"method": "r²SCAN", "program": "dft", "energy_above_hull_meV_per_atom": 0, "magnetic_order": "ferromagnetic", "kind_of_order_is_decided_in_this_method": false}, "notes_on_the_results": {"notes": ["None of the figures below is given as a value, since its Eu has the moment of the trivalent ion, whose real orbital moment cancels its spin, so that the real crystal may lack the model's spins on Eu.", "In this calculation it is an insulator. Its spins are Eu 6.00 μB, with what they induce around them.", "The chief couplings in meV, each with the first atom's number of such neighbours: Eu–Eu +0.08 (2 at 4.12 Å), −0.02 (2 at 6.91 Å), +0.01 (4 at 7.55 Å).", "All of one atom's couplings add up to: Eu +0.17 meV. The model fades them out between 7 and 14 Å, and each sum is of the faded ones, though the chief couplings are given whole.", "This order isn't quite stable in the model, but cooling it in UppASD finds nothing that is lower by a thousandth of its energy.", "In a classical Monte Carlo (UppASD) it orders at 0.12 K, against 0.64 K in mean field. In two directions or three the order has next to no stiffness against a slow twist, since its couplings are weak there, or cancel. The Monte Carlo's figure then rests on what little holds the order together, and on the shape of the sample that was simulated, so it isn't given as a value. Whether and where the real crystal orders would also depend on quantum fluctuations and on the anisotropy, which is left out. The Curie–Weiss temperature is +0.64 K for these classical spins.", "Magnons, by UppASD's linear spin-wave theory without anisotropy: their band is 0.15 meV wide, and some spins twist almost freely, at least in one direction, so no stiffness is given for the long waves.", "In our tests this response put near neighbours' couplings up to about 4 meV too far in favour of the order that it started from. With couplings as weak as these, that can decide whether the order is stable, and raise its temperature and its magnons' energies and speeds.", "The remaining notes are on the crystal's structure and ground state.", "Its Eu has a moment of about 6 μB, which marks it as trivalent, or nearly so. The real trivalent ion has no moment in its ground state, since its orbital moment, which is left out here, cancels its spin. r²SCAN also puts its one empty majority-spin 4f level at or just above the Fermi level, which closes any real gap or makes it far too narrow.", "The magnetic order is undecided, since the lowest states are too close to rank with confidence."]}, "run_times": {"this_property": ["r²SCAN+U single point (24 atoms, 48 k-points, spin-polarised, light settings): 15 s on 16 vCPUs (Intel Xeon).", "r²SCAN+U single point with exchange couplings (24 atoms, 60 k-points, spin-polarised): 8.2 min on 16 vCPUs (Intel Xeon).", "UppASD, classical Heisenberg Monte Carlo temperature scan with the model's ground state and spin waves (2 spins and 74 couplings per cell, supercells of some thousands of spins): 38 s on 16 vCPUs (AMD EPYC).", "Together these used 2.4 vCPU-hours."]}}